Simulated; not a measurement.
{"formula": "CuGaS2", "space_group": "I-42d", "property": "the elastic constants, and the bulk, shear and Young's moduli", "method": {"name": "small strains, starting from the crystal as relaxed in MS2", "program": "VASP 6.6.1", "run_in": "MS2", "as_run": ["VASP strained the relaxed crystal, in MS2."], "in_general": "The cell is strained slightly along each independent direction, its atoms are relaxed, and the elastic constants are read from the stresses, in the ground state's own method and magnetic order. The moduli are Hill's means for a dense polycrystal at 0 K. They say how a perfect crystal gives at first, and nothing of when it yields or breaks. Our DFT code, VASP or ABINIT gives the forces and stresses, and our own scripts fit the constants to them. Outside our DFT code they also relax the atoms, and they correct VASP's stress for its cutoff."}, "notes": ["VASP strained the relaxed crystal, in MS2."], "values": {"bulk_modulus_in_GPa": 84, "shear_modulus_in_GPa": 37, "Young's_modulus_in_GPa": 97}, "structure": {"cell": {"a": 5.323, "c": 10.527}, "sites": [["Cu", "4a", 0, 0, 0], ["Ga", "4b", 0, 0, 0.5], ["S", "8d", 0.2502, 0.25, 0.125]], "relaxed_in": "MS2", "starting_structure": "a measured one from the Crystallography Open Database"}, "notes_on_the_results": {"notes": ["Elastic constants in GPa (atoms relaxed under strains of about 1%, x along a and y in the plane of a and b): C₁₁ = 114, C₁₂ = 68.3, C₁₃ = 69.4, C₃₃ = 117, C₄₄ = 50.3, C₆₆ = 51.0.", "A polycrystal, by Hill's mean: bulk modulus 84.4 GPa, shear modulus 36.9 GPa, Young's modulus 96.6 GPa, Poisson's ratio 0.31."]}, "run_times": {"this_calculation": ["The learned potential PET-OMat, finite-difference Hessian to precondition DFT's relaxation, 4 runs (8 atoms): 15 to 16 s each on 4 vCPUs (Intel Xeon), summing to 61 s.", "VASP, MS2 relaxation in a fixed cell for the elastic constants, 4 runs (8 atoms, 147 k-points): from 3.2 min (2 steps) to 7.9 min (3 steps) on 16 vCPUs, summing to 21 min.", "Together these used 5.6 vCPU-hours."]}}